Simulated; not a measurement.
{"formula": "Y2PtSi3", "space_group": "Fmmm", "property": "electric field gradients and quadrupole couplings", "method": {"name": "r²SCAN", "program": "dft", "known_error": "These runs use's own PAW data, which differ from the ground state's."}, "notes": ["The gradients are for atoms at rest. Vzz is the tensor's principal value of largest size. A site's number counts its element's sites in the structure's order.", "Spin–orbit coupling is left out, which can move the gradients at and beside Pt. In our tests it moved some heavy elements' by next to nothing, and Bi's in Bi₂Se₃ by over half.", "We haven't compared a gradient at Pt with measurement, so the known error doesn't cover it."], "caution": "Some of these results are doubtful; see the notes after them.", "structure": {"cell": {"a": 8.089, "b": 8.248, "c": 14.034}, "sites": [["Y", "8f", 0.25, 0.25, 0.25], ["Y", "8h", 0, 0.2463, 0], ["Pt", "8i", 0, 0, 0.3331], ["Si", "8i", 0, 0, 0.1659], ["Si", "16n", 0.2499, 0, 0.0831]], "relaxed_in": "r²SCAN", "starting_structure": "a calculated one from the Alexandria database"}, "values": {"sites": {"Y1": {"Vzz_1e21_V_per_m2": 3.43, "asymmetry": 0.04}, "Y2": {"Vzz_1e21_V_per_m2": -2.55, "asymmetry": 0.85}, "Pt": {"Vzz_1e21_V_per_m2": 17.4, "asymmetry": 0.01, "Vzz_axis": "along b"}, "Si1": {"Vzz_1e21_V_per_m2": 1.69, "asymmetry": 0.73}, "Si2": {"Vzz_1e21_V_per_m2": -1.63, "asymmetry": 0.99}}}, "ground_state": {"method": "r²SCAN", "program": "dft", "energy_above_hull_meV_per_atom": 0, "magnetic_order": "none"}, "notes_on_the_results": {"notes": ["By Löwdin's projections in the DFT code, Pt's d orbitals hold 9.00 electrons, and dxy + dx²−y² − (dxz + dyz)/2 − dz² is −0.15, with z along the axis of Vzz. These counts move charge from anions to cations, so they compare only between sites with like neighbours, and to about 0.03 electron. A positive imbalance makes Vzz more positive, but uneven p orbitals, which aren't counted, often outweigh it.", "The gradient at Pt is what is left of large parts that cancel.", "At Y1, Y2, Si1 and Si2, a coarser mesh of k-points may change the gradient by up to a quarter, or by 0.04 × 10²¹ V/m² where it is small.", "Where the asymmetry is near 1, Vzz's sign and axis say little."]}, "run_times": {"this_property": ["r²SCAN single point with electric field gradients (12 atoms, 864 k-points): 43 s on 4 vCPUs (Intel Xeon).", "r²SCAN single point with electric field gradients on a coarser k-mesh as a check (12 atoms, 400 k-points): 56 s on 4 vCPUs (Intel Xeon).", "r²SCAN single point (12 atoms, 400 k-points): 9 s on 16 vCPUs (AMD EPYC).", "Together these used 9.0 vCPU-minutes."]}}